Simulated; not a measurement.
{"series": "Hf0.5Zr0.5O2 with 2 X on cation sites, in a cell of 32 formula units, as a (001) film at +1% strain", "what_changes": "the element X", "about": "These values are gathered from the members' own records, and the series may have further members that aren't given here. A pair of members is compared in the methods that have both. The methods disagree on it if two put it in opposite orders, each by more than any stated margin, and it's otherwise too close to tell if one is within that margin. Signs are counted likewise. A percentage is null where the mean size is within the margin. Agreement between methods doesn't show that they're right.", "quantities": [{"quantity": "the monoclinic (P2₁/c) phase's energy over that of the polar phase in the film's named orientation, in meV per formula unit"}, {"quantity": "the tetragonal (P4₂/nmc) phase's energy over that of the polar phase in the film's named orientation, in meV per formula unit"}, {"quantity": "the best-oriented polar phase's energy over that of the polar phase in the film's named orientation, in meV per formula unit"}, {"quantity": "the polar phase's gap, in eV", "methods_and_checks": ["DFT, from structures that the learned potential PET-MAD proposed. Each semilocal functional has its own relaxations, and any other method is a single point on those of r²SCAN+rVV10. A film is a bulk cell, strained from its own composition's stress-free polar phase. The gap counts a defect's level. The nearest checks against measurements follow. The HSE06 gap, against a film of Hf0.5Zr0.5O2: 6% too high on 1 value (mark 10%). This met our marks."], "agreement": {"margin": 0.03, "all methods": {"on_each_pair's_order": {"agree": 3, "disagree": 0}}}}, {"quantity": "the barrier to uniform reversal by the tetragonal structure, in meV per formula unit"}, {"quantity": "the barrier to uniform reversal across the cation planes, in meV per formula unit"}, {"quantity": "the barrier on the lowest free path found, in meV per formula unit"}, {"quantity": "the polarisation that reverses by the tetragonal structure, in μC/cm²", "methods_and_checks": ["DFT, from structures that the learned potential PET-MAD proposed. Each semilocal functional has its own relaxations, and any other method is a single point on those of r²SCAN+rVV10. A film is a bulk cell, strained from its own composition's stress-free polar phase. The nearest checks against measurements follow, for r²SCAN+rVV10. The polarisation by the tetragonal route, against spontaneous ones inferred from Y-doped HfO2 films: 12% off on 3 values (mark 20%). This met our marks. That polarisation, against √3 times the remanent one of (111) HfO2 films with Ce, Y or Zr: 2.1 times as large on 5 values (mark 20%); the changes are 46% off; 2 of 2 go the right way. This missed our marks. A remanent value counts only the part of a film that is polar and switches."], "agreement": {"margin": 0.3, "all methods": {"on_each_pair's_order": {"agree": 2, "disagree": 0, "too_close_to_tell": 1}}}}, {"quantity": "the polarisation that reverses across the cation planes, in μC/cm²", "methods_and_checks": ["DFT, from structures that the learned potential PET-MAD proposed. Each semilocal functional has its own relaxations, and any other method is a single point on those of r²SCAN+rVV10. A film is a bulk cell, strained from its own composition's stress-free polar phase. The nearest checks against measurements follow, for r²SCAN+rVV10. The polarisation by the tetragonal route, against spontaneous ones inferred from Y-doped HfO2 films: 12% off on 3 values (mark 20%). This met our marks. That polarisation, against √3 times the remanent one of (111) HfO2 films with Ce, Y or Zr: 2.1 times as large on 5 values (mark 20%); the changes are 46% off; 2 of 2 go the right way. This missed our marks. A remanent value counts only the part of a film that is polar and switches."], "agreement": {"margin": 0.3, "all methods": {"on_each_pair's_order": {"agree": 2, "disagree": 1}}}}]}